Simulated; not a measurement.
{"formula": "AgCuCrF6", "space_group": "C2/c", "property": "orbital make-up of the electronic states", "method": {"name": "r²SCAN+U (U = 3 eV on Cu and 1 eV on Cr), with Löwdin's projections of the states", "program": "our DFT code", "known_error": "In our tests on eleven compounds of Cr to Ni, VASP's U, which acts on other orbitals than our DFT code's, gave the d states 1 to 9 points more of the valence edge, in one made the lowest empty state another band's, and moved the d states' centre up by up to 0.4 eV and the anion's p down by up to 0.6 in the five where those were compared, while another choice of orbitals often changes a share by 10 to 60% of itself."}, "notes": ["Our DFT code projects the states on free atoms' orbitals, made orthogonal by Löwdin's method, and our own script averages over energy, so counts and shares are approximate.", "A shell's centre is the mean energy of the middle 80% of its filled states, over all its element's atoms, and its marks are the means around their 10% and 90% points. Its count includes its share of the bonds, so a formally empty shell has one too.", "What a shell has below the lowest energy that is counted, as in the 2s bands of N, O and F, is left out, so its count can be short.", "Energies are from the valence-band top, and states are counted down to −12 eV. A shell may have gaps between its marks, so its centre is a mean and needn't be a level. Weight in a distant band can pull a mark far out, and the centre too.", "The U lowers the filled states of the shell that it acts on and raises the empty ones, so these figures depend on its size.", "The shares of the highest filled and the lowest empty state are means over any states that are degenerate with them. Those within 0.3 eV can differ, since a flatter band nearby can outweigh that state.", "The rest of the states lies in shells that aren't named, such as most elements' outer s, or in no orbital, as between the atoms. Most metals' empty p shells aren't projected on, so their neighbours' counts and shares take in part of that weight.", "The remaining notes are on the crystal's structure and ground state.", "In our tests on five chlorides and bromides, the gap in r²SCAN with a U was up to 1.5 eV too narrow. We have tested no fluoride, whose gap may be several eV too narrow.", "r²SCAN+U can choose the wrong magnetic order, or give one to a crystal that really has none.", "Where Cu is beyond divalent, the gap and the moments can be false: r²SCAN with a U gave both to LaCuO₃, whose films are paramagnetic metals (Wang et al., arXiv:2504.07369, 2025).", "With a U, an order of the d orbitals can distort a crystal far more than it really does."], "caution": "The crystal's structure or ground state is in some doubt; see the notes after the results.", "values": {"filled_shells": {"Ag 4d": {"electrons_per_atom": 9.9, "centre_eV": -0.77, "lower_mark_eV": -2.0, "upper_mark_eV": -0.2}, "Cu 3d": {"electrons_per_atom": 9.1, "centre_eV": -4.34, "lower_mark_eV": -6.7, "upper_mark_eV": -2.3}, "Cr 3d": {"electrons_per_atom": 3.9, "centre_eV": -2.84, "lower_mark_eV": -6.2, "upper_mark_eV": -0.9}, "F 2p": {"electrons_per_atom": 5.7, "centre_eV": -4.67, "lower_mark_eV": -6.3, "upper_mark_eV": -2.8}}, "shares_within_0.3_eV_of_the_valence_band_top_percent": {"Ag 4d": 79, "F 2p": 15, "Cr 3d": 4, "Cu 3d": 1, "the rest": 2}, "shares_within_0.3_eV_of_the_conduction_band_bottom_percent": {"Cu 3d": 78, "F 2p": 17, "Ag 4d": 1, "Cr 3d": 1, "the rest": 3}, "shares_of_the_highest_filled_state_percent": {"Ag 4d": 68, "F 2p": 20, "Cr 3d": 8, "Cu 3d": 1, "the rest": 1}, "shares_of_the_lowest_empty_state_percent": {"Cu 3d": 78, "F 2p": 15, "Cr 3d": 1, "Ag 4d": 1, "the rest": 4}}, "structure": {"cell": {"a": 5.166, "b": 9.226, "c": 10.294, "beta": 90.63}, "sites": [["Ag", "4a", 0, 0, 0], ["Cu", "4e", 0, 0.3299, 0.25], ["Cr", "4e", 0, 0.6645, 0.25], ["F", "8f", 0.1407, 0.4881, 0.6494], ["F", "8f", 0.185, 0.1868, 0.6528], ["F", "8f", 0.2, 0.1777, 0.1407]], "relaxed_in": "r²SCAN+U (U = 3 eV on Cu and 1 eV on Cr)", "starting_structure": "a calculated one from the Alexandria database"}, "ground_state": {"method": "r²SCAN+U", "program": "our DFT code", "energy_above_hull_meV_per_atom": 32, "magnetic_order": "antiferromagnetic"}, "notes_on_the_results": {"notes": ["The remaining notes are on the crystal's structure and ground state.", "The crystal's relaxation began in space group P-31c with 18 atoms in the primitive cell, and didn't keep that symmetry.", "The electrons with a U may settle in several states, and this is the lowest that a search found in this cell."]}, "run_times": {"this_property": ["Our DFT code, r²SCAN+U single point with density of states (36 atoms, 45 k-points, 396-point k-mesh for the density of states, spin-polarised): 2.2 min on 16 vCPUs (AMD EPYC)."]}}